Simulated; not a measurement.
{"formula": "CuAu", "space_group": "P4/mmm", "property": "surface energy and work function", "of": {"face": "(0 0 1)", "termination": "half a plane of Au, with Cu at 1.77 Å beneath it as cut"}, "method": {"name": "r²SCAN on a slab", "program": "dft", "known_error": "In our r²SCAN tests, work functions were 0.2 eV too low on average and up to 0.7 (37 faces of 16 crystals), and five elements' mean surface energies within 21% of measurement; compounds' are untested."}, "notes": ["The surface stress is rough: in our test on one face of a metal, it went from 0.8 to 1.9 N/m with the mesh and the thickness.", "The cut leaves half of one plane on each side, and a face that ends in a whole plane can have very different values.", "The cut breaks 48.8 Cu–Au (2.69 Å) and 12.2 Au–Au (2.86 Å) bonds per nm², for the two new faces together.", "The slab is bare and stoichiometric. A learned potential (PET-OMat) chose its cut and starting positions, from which r²SCAN relaxed it. A reconstruction may have been missed, and no other thickness was tried.", "The values leave out spin–orbit coupling."], "values": {"surface_energy_J_per_m2": 1.43, "work_function_eV": 4.8, "tensile_surface_stress_averaged_over_directions_N_per_m": 1.5, "outer_atoms_move_out_from_slab_middle_A": {"Au": -0.29}}, "structure": {"cell": {"a": 2.864, "c": 3.543}, "sites": [["Cu", "1a", 0, 0, 0], ["Au", "1d", 0.5, 0.5, 0.5]], "relaxed_in": "r²SCAN", "starting_structure": "a measured one from the Crystallography Open Database", "slab": {"atoms": 16, "thickness_A": 14.2, "surface_cell": {"a": 2.86, "b": 5.73, "gamma": 90.0}}}, "ground_state": {"method": "r²SCAN", "program": "dft", "energy_above_hull_meV_per_atom": 0, "magnetic_order": "none"}, "notes_on_the_results": {"notes": ["Another cut of this face gives 1.42 J/m², as the mean of its two sides."]}, "run_times": {"this_property": ["The learned potential PET-OMat, first guess at the structure, which DFT may not use (2 atoms): 16 s on 4 vCPUs (Intel Xeon).", "The learned potential PET-OMat, screening and relaxations of candidate slabs, 3 runs (at most 112 atoms): from 15 s (1 face) to 78 s (12 faces) on 16 vCPUs (AMD EPYC), summing to 1.8 min.", "r²SCAN relaxation in a fixed cell, 5 runs (cell with vacuum): from 38 s (10 atoms, 143 k-points, 3 steps) to 2.4 min (16 atoms, 91 k-points, 8 steps) on 16 vCPUs, summing to 7.3 min.", "r²SCAN relaxation in a fixed cell (8 atoms, 169 k-points, cell with vacuum, 3 steps): 49 s on 4 vCPUs (AMD EPYC).", "r²SCAN single point, 4 runs (cell with vacuum): from 39 s (14 atoms, 228 k-points) to 50 s (20 atoms, 152 k-points) on 16 vCPUs, summing to 2.9 min.", "r²SCAN single point, 7 runs: from 6 s (2 atoms, 19×19×19 k-mesh) to 69 s (10 atoms, 304 k-points, cell with vacuum) on 4 vCPUs, summing to 3.2 min.", "Together these used 3.5 vCPU-hours.", "These runs were for 6 cuts of its faces together."]}}